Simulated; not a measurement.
{"formula": "MnFe3Sb2(PO4)6", "space_group": "P1", "property": "relaxed structure and formation energy", "method": {"name": "r²SCAN+U (U = 1.7 eV on Mn and 2.5 eV on Fe)", "program": "dft", "known_error": "On oxides and halides with a U in our tests, it missed measured formation enthalpies by 0.03 eV per atom and volumes by 1% on average. Its competing phases and elements may have used any of our builds. Put on one zero, their energies agreed within 0.13 meV per atom in nine of ten, but about one magnetic run in fifty ended in another state."}, "notes": ["DFT took every step of the relaxation. No distortion of lower symmetry was looked for, except any that an order of spins or orbitals brings, so the crystal may be unstable against one.", "The values with spin–orbit coupling rest on a further run, with no atom moved and the spins started along c. All the others leave it out.", "The hull is built from a list of measured and predicted phases of these elements, in the same method. Most of those were relaxed by a learned potential and then loosely by DFT, which in a few left the potential's cell as it was.", "The energies of the metals with a U, and of O₂, F₂ and Cl₂, each have a shift that is fitted to measured formation enthalpies.", "A label such as Fe1 counts that element's sites, in the structure's order.", "The formation energy is relative to Mn's fitted energy, Fe's fitted energy, rhombohedral Sb, black P (measured enthalpies usually start from red P or else from white P, which lies higher) and O₂'s fitted energy.", "In our tests on oxides, the gap in r²SCAN with a U missed measured ones by 0.5 eV on average, and was about as often too wide as too narrow.", "r²SCAN+U can choose the wrong magnetic order, or give one to a crystal that really has none.", "With a U, an order of the d orbitals can distort a crystal far more than it really does."], "caution": "Some of these results are doubtful; see the notes after them.", "structure": {"cell": {"a": 8.44, "b": 8.542, "c": 8.697, "alpha": 115.45, "beta": 90.6, "gamma": 119.53}, "sites": [["Mn", "1a", 0, 0, 0], ["Fe", "1a", 0.1501, 0.2968, 0.5564], ["Fe", "1a", 0.4786, 0.9349, 0.479], ["Fe", "1a", 0.6917, 0.3597, 0.0641], ["Sb", "1a", 0.2927, 0.5882, 0.9802], ["Sb", "1a", 0.8085, 0.6156, 0.4831], ["P", "1a", 0.0842, 0.4592, 0.2875], ["P", "1a", 0.3033, 0.1636, 0.8041], ["P", "1a", 0.3828, 0.1734, 0.3101], ["P", "1a", 0.5959, 0.8796, 0.8093], ["P", "1a", 0.7859, 0.8506, 0.2721], ["P", "1a", 0.8615, 0.4059, 0.7401], ["O", "1a", 0.0705, 0.3101, 0.1025], ["O", "1a", 0.0764, 0.4716, 0.759], ["O", "1a", 0.1112, 0.4058, 0.4263], ["O", "1a", 0.1311, 0.9944, 0.8208], ["O", "1a", 0.2133, 0.0606, 0.1525], ["O", "1a", 0.2288, 0.6815, 0.3379], ["O", "1a", 0.2415, 0.3055, 0.7831], ["O", "1a", 0.3588, 0.2949, 0.4878], ["O", "1a", 0.3608, 0.0681, 0.6457], ["O", "1a", 0.4313, 0.0254, 0.3113], ["O", "1a", 0.4562, 0.6964, 0.8416], ["O", "1a", 0.4616, 0.3233, 0.9779], ["O", "1a", 0.5123, 0.8153, 0.6214], ["O", "1a", 0.5616, 0.3522, 0.2956], ["O", "1a", 0.5906, 0.8083, 0.2885], ["O", "1a", 0.6155, 0.0776, 0.9509], ["O", "1a", 0.7354, 0.1777, 0.6114], ["O", "1a", 0.7867, 0.8971, 0.82], ["O", "1a", 0.7884, 0.6583, 0.2397], ["O", "1a", 0.8268, 0.8974, 0.1216], ["O", "1a", 0.8358, 0.5321, 0.671], ["O", "1a", 0.8459, 0.469, 0.9289], ["O", "1a", 0.8859, 0.4386, 0.2844], ["O", "1a", 0.9434, 0.0236, 0.4481]], "relaxed_in": "r²SCAN+U (U = 1.7 eV on Mn and 2.5 eV on Fe)", "before_relaxation": {"source": "a calculated one from the Materials Project", "space_group": "R3", "cell": {"a": 8.706, "c": 21.912}, "sites": [["Mn", "3a", 0, 0, 0], ["Fe", "3a", 0, 0, 0.2027], ["Fe", "3a", 0, 0, 0.5007], ["Fe", "3a", 0, 0, 0.7027], ["Sb", "3a", 0, 0, 0.3516], ["Sb", "3a", 0, 0, 0.8509], ["P", "9b", 0.0004, 0.2913, 0.102], ["P", "9b", 0.0438, 0.6675, 0.2685], ["O", "9b", 0.0055, 0.8082, 0.5433], ["O", "9b", 0.0082, 0.204, 0.0427], ["O", "9b", 0.0208, 0.1851, 0.7709], ["O", "9b", 0.0224, 0.8365, 0.2705], ["O", "9b", 0.1416, 0.4683, 0.8271], ["O", "9b", 0.1418, 0.6735, 0.3271], ["O", "9b", 0.1679, 0.6889, 0.599], ["O", "9b", 0.1688, 0.4821, 0.1006]]}}, "values": {"formation_energy_eV_per_atom": -2.15, "energy_above_hull_meV_per_atom": 57, "band_gap_eV": 2.0, "gap_is_direct": false, "least_direct_gap_eV": 2.03, "density_g_per_cm3": 3.64, "volume_Å3_per_atom": 13.13, "magnetic_order": "ferrimagnetic", "kind_of_order_is_decided_in_this_method": false, "net_moment_μB_per_formula_unit": 1.0, "formation_energy_with_spin_orbit_eV_per_atom": -2.147, "band_gap_with_spin_orbit_eV": 2.0, "dimensions_of_bonding": 3, "is_polar": true, "nearest_neighbours_Å": {"P–O": 1.5, "Fe–O": 1.85, "Mn–O": 1.89, "Sb–O": 1.99}, "neighbours": {"Mn": "5 O at 1.89 to 2.14 Å [MnO₅ square pyramid]", "Fe1": "5 O at 1.85 to 2.10 Å [FeO₅ square pyramid]", "Fe2": "6 O at 1.95 to 2.08 Å [FeO₆ octahedron, angles 83 to 96°]", "Fe3": "6 O at 1.90 to 2.31 Å [FeO₆ octahedron, uneven bonds, angles 67 to 106°]", "Sb1": "5 O (3 at 1.99 to 2.12 and 2 at 2.81 to 2.85 Å) [distorted SbO₃ trigonal pyramid; 1 more O at 2.99 Å]", "Sb2": "4 O at 2.05 to 2.31 Å [SbO₄, all to one side, with angles of 70 to 169°]", "P1, P2, P3, P4, P5 and P6": "4 O at 1.50 to 1.61 Å", "O1": "1 P at 1.52 Å, 1 Mn at 2.14 Å (P–O–Mn 128°) and 1 Sb at 2.85 Å", "O2, O7, O14 and O23": "1 P at 1.59 to 1.61 Å, 1 Fe at 2.07 to 2.31 Å and 1 Sb at 2.05 to 2.12 Å", "O3, O6, O8, O9, O10, O12, O13, O16, O17, O22 and O24": "1 P at 1.50 to 1.54 Å and 1 Fe at 1.85 to 2.04 Å (P–O–Fe 133 to 167°)", "O4, O5, O18 and O20": "1 P at 1.52 to 1.54 Å and 1 Mn at 1.89 to 1.93 Å (P–O–Mn 133 to 161°)", "O11 and O21": "1 P at 1.53 to 1.58 Å and 1 Sb at 1.99 to 2.10 Å (P–O–Sb 152 to 156°)", "O15": "1 P at 1.53 Å, 1 Fe at 2.08 Å (P–O–Fe 137°) and 1 Sb at 2.81 Å", "O19": "1 P at 1.55 Å, 1 Fe at 2.02 Å (P–O–Fe 145°) and 1 Sb at 2.31 Å"}, "shortest_distances_of_other_pairs_Å": {"Fe–Sb": 3.16, "Mn–Sb": 3.94}, "lowest_mixture_of_other_formulas": [{"formula": "MnFe2Sb2(PO4)6", "space_group": "R-3", "share_of_atoms": 0.425, "formation_energy_eV_per_atom": -2.208, "structure_is_from": "the Materials Project"}, {"formula": "Fe7(PO4)6", "space_group": "P-1", "share_of_atoms": 0.305, "formation_energy_eV_per_atom": -2.199, "structure_is_from": "the Materials Project"}, {"formula": "SbPO4", "space_group": "P2_1/m", "share_of_atoms": 0.172, "formation_energy_eV_per_atom": -2.124, "structure_is_from": "the Materials Project"}, {"formula": "Mn2P2O7", "space_group": "C2/m", "share_of_atoms": 0.086, "formation_energy_eV_per_atom": -2.459}, {"formula": "FeSb2O6", "space_group": "P4_2/mnm", "share_of_atoms": 0.012, "formation_energy_eV_per_atom": -1.679, "structure_is_from": "the Materials Project"}], "energy_above_that_mixture_meV_per_atom": 57}, "notes_on_the_results": {"notes": ["The crystal's relaxation began in space group R3 with 36 atoms in the primitive cell, and didn't keep that symmetry.", "Through its 5 O, Mn shares corners with 1 Sb and 5 P. Through its 5 O, Fe1 shares an edge with 1 Sb, and corners with 5 P. Through its 6 O, Fe2 shares corners with 1 Sb and 6 P. Through its 6 O, Fe3 shares a face with 1 Sb, and corners with 6 P. Through its 5 O, Sb1 shares an edge with 1 Fe, and corners with 1 Mn, 1 Fe and 5 P. Through its 4 O, Sb2 shares a face with 1 Fe, and corners with 4 P. Through its 4 O, each P shares corners with 0 to 1 Mn, 2 to 3 Fe and 1 to 2 Sb.", "No other structure of this formula was found to lie lower.", "The magnetic order is undecided, since the lowest states are too close to rank with confidence.", "Occupations of the d shells' natural orbitals, out of 1 for each spin, with U = 2.5 eV on Fe and 1.7 eV on Mn: Mn, majority 0.99 × 3, 0.98, 0.41 and minority 0.23, 0.11, 0.09, 0.07, 0.06; Fe1, majority 1.00, 0.99 × 4 and minority 0.22, 0.20, 0.14, 0.12, 0.10; Fe2, majority 0.99 × 5 and minority 0.22, 0.19, 0.10, 0.09, 0.08; Fe3, majority 1.00, 0.99 × 4 and minority 0.22, 0.20, 0.11, 0.10, 0.09.", "The electrons with a U may settle in several states, and this is the lowest that a search found in this cell. The orbitals with a U have less symmetry than the starting structure, and the atoms were free to follow.", "The band gap is indirect, from a point near k = (0.28, −0.54, 0.06) to Γ. Both edges of the gap belong to the minority spin. The least direct gap within one spin lies at the zone-boundary point k = (0, 0.5, 0). Here k is in the reciprocal axes of the conventional cell."]}, "run_times": {"relaxation_and_ground_state": ["The learned potential PET-OMat, first guess at the structure, which DFT may not use (36 atoms): 11 s on 4 vCPUs (Intel Xeon).", "r²SCAN+U single point, 2 runs (36 atoms, 3×3×3 k-mesh, spin-polarised): 40 to 42 s each on 16 vCPUs (AMD EPYC).", "r²SCAN+U search for the lowest filling of the orbitals, 2 runs (36 atoms, 9 k-points, spin-polarised, light settings): 13 to 16 min each on 4 vCPUs (AMD EPYC).", "r²SCAN+U search for the lowest filling of the orbitals, 4 runs (36 atoms, 8 k-points, spin-polarised, light settings): 23 to 70 s each on 16 vCPUs (AMD EPYC), summing to 3.0 min.", "r²SCAN+U single point, 104 runs (spin-polarised): from 14 s (36 atoms, 12 k-points, light settings) to 1.8 min (36 atoms, 90 k-points) on 16 vCPUs (AMD EPYC), summing to 59 min.", "r²SCAN+U relaxation, 6 runs (36 atoms, spin-polarised): from 68 s (3×3×3 k-mesh, 7 steps) to 5.7 min (50 k-points, 22 steps) on 16 vCPUs (AMD EPYC), summing to 16 min.", "r²SCAN+U single point with band energies, 4 runs (36 atoms, spin-polarised): from 41 s (3×3×3 k-mesh, bands at 18 k-points) to 3.0 min (90 k-points, bands at 121 k-points) on 16 vCPUs (AMD EPYC), summing to 7.0 min.", "r²SCAN+U+SOC single point with band energies (36 atoms, 3×3×3 k-mesh, bands at 18 k-points): 2.5 min on 16 vCPUs (AMD EPYC).", "Together these used 26 vCPU-hours."]}}